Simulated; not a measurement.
{"formula": "CaSc5Au6", "space_group": "Immm", "property": "Mössbauer parameters", "of": {"nucleus": "197Au"}, "method": {"name": "r²SCAN", "program": "dft", "known_error": "Those of linear gold(I) were 11 to 38% too small, and those of square-planar gold(III) up to 1.9 mm/s off, most of all where the measured one is near zero."}, "notes": ["Spin–orbit coupling is left out, which can move the gradients at and beside Au. In our tests it moved some heavy elements' by next to nothing, and Bi's in Bi₂Se₃ by over half.", "The line was fitted to shifts from −1.47 to +2.45 mm/s, so one outside that range may be further off."], "structure": {"cell": {"a": 4.812, "b": 6.906, "c": 14.39}, "sites": [["Ca", "2a", 0, 0, 0], ["Sc", "2d", 0.5, 0, 0.5], ["Sc", "4i", 0, 0, 0.3302], ["Sc", "4j", 0.5, 0, 0.1609], ["Au", "4h", 0, 0.2257, 0.5], ["Au", "8l", 0, 0.267, 0.1757]], "relaxed_in": "r²SCAN", "starting_structure": "a calculated one from the Alexandria database"}, "values": {"sites": {"Au1": {"isomer_shift_mm_per_s": null, "quadrupole_splitting_mm_per_s": 1.17, "Vzz_1e21_V_per_m2": 10.3, "asymmetry": 0.65, "Vzz_axis": "along a"}, "Au2": {"isomer_shift_mm_per_s": null, "quadrupole_splitting_mm_per_s": 0.55, "Vzz_1e21_V_per_m2": 5.17, "asymmetry": 0.02, "Vzz_axis": "along its bonds to Ca and Sc"}}}, "ground_state": {"method": "r²SCAN", "program": "dft", "energy_above_hull_meV_per_atom": 21, "magnetic_order": "none"}, "notes_on_the_results": {"notes": ["The parameters are for atoms at rest. Velocities are for the γ ray of 77.3 keV. The splitting has the sign of eQVzz, for the ground level's tabulated quadrupole moment Q of +547 mb (Stone, IAEA, INDC(NDS)-0833, 2021). A site's number counts its element's sites in the structure's order.", "At Au1 the isomer shift comes out as +6.24 mm/s.", "At Au2 the isomer shift comes out as +5.52 mm/s.", "By Löwdin's projections in the DFT code, Au1's d orbitals hold 9.61 electrons, and dxy + dx²−y² − (dxz + dyz)/2 − dz² is −0.01, with z along the axis of Vzz; Au2's d orbitals hold 9.61 electrons, and dxy + dx²−y² − (dxz + dyz)/2 − dz² is 0.00, with z along the axis of Vzz. These counts move charge from anions to cations, so they compare only between sites with like neighbours, and to about 0.03 electron. A positive imbalance makes Vzz more positive, but uneven p orbitals, which aren't counted, often outweigh it.", "The isomer shift is against a source in Pt, from the density at the nucleus by a straight line that is fitted to the measured shifts of 12 sites. It misses those by nearly a fifth of their range, so the shift isn't given as a value."]}, "run_times": {"this_property": ["r²SCAN single point with electric field gradients (12 atoms, 960 k-points): 2.9 min on 4 vCPUs (Intel Xeon).", "r²SCAN single point with electric field gradients on a coarser k-mesh as a check (12 atoms, 432 k-points): 42 s on 4 vCPUs (Intel Xeon).", "r²SCAN single point (12 atoms, 432 k-points): 16 s on 16 vCPUs (AMD EPYC).", "Together these used 18 vCPU-minutes."]}}